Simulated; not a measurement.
{"formula": "FeSe", "space_group": "P4/nmm", "property": "relaxed structure and ground state", "method": {"name": "rev-vdW-DF2", "program": "VASP 6.6.1", "in_general": "The crystal is relaxed with density functional theory in VASP, a plane-wave PAW code, using rev-vdW-DF2, a nonlocal van der Waals functional, with spin. DFT starts from a learned potential's guess (PET-MAD or PET-OMat) where that lies near the starting structure, and from the starting structure too where the guess goes far. A few collinear magnetic orders are tried wherever a moment survives, and the relaxation keeps the starting symmetry unless such an order lowers it. All this is at 0 K, for perfectly ordered crystals, without zero-point energy, spin–orbit coupling or a Hubbard U. VASP gives the energies, forces and stresses, and our own optimiser moves the atoms and the cell, with the stress corrected for the finite cutoff.", "caveats": ["This functional's exchange is a GGA's, which makes a magnetic insulator's gap far too narrow, or closes it. In our test rev-vdW-DF2 gave NiCl₂ 1.0 eV, where HSE06 gave 4.2.", "The ground state's runs didn't search the filling of the open d or f shell, so a state of lower energy, perhaps with a gap, may have been missed."]}, "notes": ["This functional's exchange is a GGA's, which makes a magnetic insulator's gap far too narrow, or closes it. In our test rev-vdW-DF2 gave NiCl₂ 1.0 eV, where HSE06 gave 4.2."], "values": {"volume_Å3_per_atom": 18.51, "density_g_per_cm3": 6.05, "formation_energy_eV_per_atom": -0.282, "band_gap_eV": 0.0, "magnetic_order": "antiferromagnetic", "net_spin_moment_μB_per_formula_unit": 0.0, "largest_atomic_spin_moment_μB": 1.58}, "structure": {"origin_choice": 2, "cell": {"a": 3.639, "c": 5.59}, "sites": [["Fe", "2a", 0.75, 0.25, 0], ["Se", "2c", 0.25, 0.25, 0.2629]], "relaxed_in": "rev-vdW-DF2", "starting_structure": "a measured one from the Crystallography Open Database", "before_relaxation": {"space_group": "P4/nmm", "origin_choice": 2, "cell": {"a": 3.774, "c": 5.522}, "sites": [["Fe", "2a", 0.75, 0.25, 0], ["Se", "2c", 0.25, 0.25, 0.2653]]}}, "measured": ["Measured at 295 K: a = 3.774 Å and c = 5.522 Å (Greenfield et al., Chemistry of Materials, 2014; COD 4002152). The relaxed volume is 5.9% smaller. In the measured cell, the relaxed fractional coordinates put every atom within 0.02 Å of its measured place."], "notes_on_the_results": {"notes": ["Relaxed FeSe: space group P4/nmm, 4 atoms in the primitive cell, 18.51 Å³ per atom, 6.05 g/cm³", "Neighbours: Fe has 4 Se at 2.34 Å and 4 Fe at 2.57 Å [FeSe₄ tetrahedron, angles 102 to 113°]. Se has 4 Fe at 2.34 Å.", "The strongest bonds, judged by their lengths, form layers, and the shortest contact between those is Se–Se at 3.69 Å.", "DFT ends in this structure both from the starting structure and from a learned potential's guess.", "Formation energy: −0.282 eV per atom, from ferromagnetic bcc Fe (space group Im-3m) and trigonal Se (space group P3_121).", "Magnetism: antiferromagnetic, with no net moment. Spins are opposed in half of the Fe–Fe pairs at 2.57 Å and in all at 3.64 Å. The spins form alternating (110) layers, 2.6 Å apart. The moments within atomic spheres, whose radii are about 0.4 of each atom's shortest bond and so grow with it, are Fe ±1.58 μB.", "This is the lowest state found from 23 collinear starts. On one structure close to the final one, rougher runs with fewer k-points give the states these energies in meV per Fe, by the share of Fe–Fe pairs that are opposed: this order (half at 2.57 Å and none at 5.59 Å), −82; half at 2.57 Å and all at 5.59 Å, −80; all at 2.57 Å and none at 5.59 Å, −48; all at 2.57 Å and all at 5.59 Å, −48; parallel (0.2 μB on Fe), 0. With each relaxed and with the full k-points, this state lies 56 meV per Fe below the state without moments. The list leaves out further states, from −0.4 up.", "This order strains the crystal by up to 0.8%, which is averaged out in the structure above.", "Band gap (rev-vdW-DF2): none, so it is a metal. The density of states at the Fermi level, averaged over about 0.1 eV, is 0.40 per eV per atom."]}, "run_times": {"this_calculation": ["VASP, rev-vdW-DF2 single point, 27 runs (light settings): from 19 s (4 atoms, 288 k-points) to 24 min (8 atoms, 144 k-points, spin-polarised) on 16 vCPUs, summing to 61 min.", "VASP, rev-vdW-DF2 single point, 2 runs (16 atoms, spin-polarised, light settings): 3.7 min (72 k-points) and 5.6 min (96 k-points) on 32 vCPUs.", "The learned potential PET-OMat, finite-difference Hessian to precondition DFT's relaxation, 27 runs: from 7 s (8 atoms) to 11 s (4 atoms) on 4 vCPUs (Intel Xeon), summing to 3.9 min.", "VASP, rev-vdW-DF2 relaxation, 27 runs: from 80 s (4 atoms, 256 k-points, 3 steps) to 36 min (8 atoms, 128 k-points, spin-polarised, 7 steps) on 16 vCPUs, summing to 4.1 h.", "VASP, rev-vdW-DF2 single point with band energies (8 atoms, 336 k-points, bands at 165 k-points, spin-polarised): 7.0 min on 16 vCPUs (AMD EPYC).", "Together these used 89 vCPU-hours."]}}